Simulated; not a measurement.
{"material": "amorphous Si₀.₉Al₀.₁O₁.₉₅ on InAlAs₂", "family": "amorphous insulators on silicon, germanium and other cubic channels", "design": {"channel": "InAlAs2", "host": "Si", "guest": "Al", "share": 0.1, "nitrogen": 0}, "what": "one cell of amorphous Si₀.₉Al₀.₁O₁.₉₅", "formula": "Al4O78Si36", "method": "Quenched from the melt with the learned potential PET-MAD, which also gave the vibrations, and relaxed with its cell in r²SCAN (our DFT code). The gap with vibrations is from one snapshot, so its difference from the gap at rest is noisy. A gap is at Γ. It passes over one filled level for every 20 anions, and up to as many empty ones that are spread over fewer than ten atoms. The optical permittivity is from r²SCAN in VASP.", "check_against_measurements": {"summary": "This method failed its check, against internal photoemission from one group on 12 channels and photoemission from seven groups on silicon. Between channels, a change in the insulator's conduction edge over the channel's valence edge was 0.68 eV off (root mean square), where 0.5 was allowed and predicting no change gives 0.70. A change of insulator was 0.69 eV off for electrons, against 0.64, and 0.87 for holes, against 0.92. Without silica, both were about twice as far off as predicting no change. Against internal photoemission, the conduction edges of insulators other than silica lay 0.5 eV too low on silicon, on average, and 0.5 eV too high on germanium. Barriers for holes were 0.7 eV too high on average, and Al₂O₃'s and HfO₂'s on silicon 0.9 to 2.3 eV too high. Nine of the alloy channels weren't compared, SiGe among them. The channel's gap, which the barrier for electrons subtracts, is unchecked, as are the density, the permittivity and the bonds.", "properties": {}}, "caveats": ["By our own rule, a cell is partly crystallised if its cations' strongest Bragg peak is over half a perfect crystal's. Glassy ones have 0.15 to 0.4 of it, and some lie between.", "The hybrid's gaps of these glasses can miss those of real films by about 2 eV either way. Silica's is 9.9 eV against a measured 8.9 (Afanas'ev and Stesmans, 2000)."], "quench_ps": 13.8, "partly_crystallised": false, "density_g_cm3": 2.116, "optical_permittivity_zz": 2.08, "gap_ev": {"r2scan": 5.355, "hse06": 6.447, "dielectric_dependent_pbe0": 9.572, "dielectric_dependent_pbe0_with_vibrations": 9.475}, "cations": {"Al": {"anions_around": 3.5, "median_bond_angstrom": 1.725}, "Si": {"anions_around": 3.972, "median_bond_angstrom": 1.619}}, "largest_force_left_ev_angstrom": 0.051, "structure_from_learned_potential": {"lattice_angstrom": [[12.281, 0.0, 0.0], [0.0, 12.281, 0.0], [0.0, 0.0, 12.281]], "sites_fractional": [["O", 0.9304, 0.9531, 0.5309], ["Si", 0.9283, 0.9081, 0.4084], ["Si", 0.7917, 0.7464, 0.7434], ["Al", 0.4283, 0.8326, 0.6246], ["O", 0.0351, 0.7701, 0.8725], ["O", 0.9192, 0.7755, 0.3971], ["O", 0.773, 0.2543, 0.9686], ["O", 0.3494, 0.0404, 0.9688], ["O", 0.9998, 0.5693, 0.9474], ["Si", 0.7286, 0.7573, 0.9726], ["O", 0.043, 0.5895, 0.6169], ["Si", 0.8167, 0.4552, 0.415], ["O", 0.6566, 0.269, 0.7901], ["O", 0.3886, 0.0927, 0.1687], ["Si", 0.0091, 0.1032, 0.7953], ["Si", 0.3637, 0.8199, 0.2313], ["O", 0.8176, 0.9598, 0.3586], ["Si", 0.9481, 0.6758, 0.9007], ["O", 0.8702, 0.7373, 0.006], ["Si", 0.1525, 0.5616, 0.6877], ["O", 0.1464, 0.1027, 0.4559], ["O", 0.8668, 0.6537, 0.8023], ["O", 0.8763, 0.4894, 0.5285], ["O", 0.3815, 0.8301, 0.8997], ["O", 0.0322, 0.9578, 0.3443], ["O", 0.7011, 0.4057, 0.4534], ["Si", 0.17, 0.3777, 0.4282], ["O", 0.0754, 0.4086, 0.5155], ["Si", 0.4805, 0.5521, 0.3787], ["O", 0.4539, 0.322, 0.8112], ["O", 0.2998, 0.7022, 0.2376], ["O", 0.5927, 0.5289, 0.5965], ["Si", 0.3467, 0.7577, 0.0074], ["O", 0.6934, 0.9983, 0.1918], ["O", 0.0549, 0.8274, 0.0702], ["O", 0.768, 0.0463, 0.9948], ["O", 0.5911, 0.623, 0.3812], ["O", 0.9681, 0.3233, 0.1622], ["Si", 0.5883, 0.6302, 0.6791], ["Si", 0.8506, 0.146, 0.9618], ["O", 0.3627, 0.8491, 0.1019], ["O", 0.8746, 0.8857, 0.1654], ["O", 0.0764, 0.8275, 0.6122], ["Si", 0.3497, 0.5945, 0.1742], ["Si", 0.2496, 0.41, 0.0543], ["O", 0.4475, 0.5488, 0.2504], ["Al", 0.0391, 0.2766, 0.0485], ["Si", 0.5404, 0.2658, 0.7253], ["Si", 0.1897, 0.7635, 0.6136], ["O", 0.7308, 0.8007, 0.8487], ["O", 0.3934, 0.615, 0.4566], ["O", 0.1074, 0.339, 0.3211], ["O", 0.2032, 0.6904, 0.5026], ["Si", 0.316, 0.9486, 0.8827], ["O", 0.5509, 0.0226, 0.037], ["O", 0.1814, 0.3017, 0.0764], ["Si", 0.9845, 0.2995, 0.2868], ["Si", 0.2665, 0.156, 0.4768], ["O", 0.2677, 0.4948, 0.1562], ["O", 0.3736, 0.3936, 0.0057], ["O", 0.1097, 0.4805, 0.7785], ["O", 0.2522, 0.2872, 0.477], ["Si", 0.7045, 0.3351, 0.8937], ["Si", 0.2726, 0.5783, 0.493], ["O", 0.3454, 0.9972, 0.7655], ["Si", 0.4653, 0.328, 0.9434], ["Si", 0.4395, 0.0925, 0.047], ["O", 0.7556, 0.4523, 0.8726], ["O", 0.017, 0.5868, 0.4003], ["O", 0.2194, 0.7269, 0.9872], ["O", 0.8851, 0.1229, 0.8337], ["O", 0.5877, 0.392, 0.9569], ["O", 0.7059, 0.6929, 0.6633], ["O", 0.3118, 0.9244, 0.2904], ["O", 0.8705, 0.8327, 0.6884], ["Si", 0.5904, 0.4198, 0.5247], ["Si", 0.1265, 0.8146, 0.9578], ["O", 0.9623, 0.1541, 0.0266], ["O", 0.9505, 0.6862, 0.2084], ["O", 0.4759, 0.2111, 0.002], ["O", 0.1922, 0.6838, 0.7216], ["O", 0.3225, 0.1164, 0.5884], ["Si", 0.772, 0.9096, 0.2477], ["O", 0.1863, 0.92, 0.9054], ["Si", 0.0032, 0.5186, 0.5153], ["Al", 0.6444, 0.534, 0.9075], ["O", 0.4974, 0.4323, 0.4308], ["Si", 0.0758, 0.4659, 0.9054], ["O", 0.4794, 0.9598, 0.6072], ["Si", 0.9233, 0.656, 0.3371], ["O", 0.1108, 0.17, 0.8158], ["O", 0.1904, 0.485, 0.9649], ["O", 0.5719, 0.5869, 0.8012], ["O", 0.0132, 0.3583, 0.9347], ["Si", 0.0838, 0.0804, 0.3398], ["O", 0.4858, 0.8045, 0.2742], ["O", 0.2367, 0.4895, 0.4027], ["Si", 0.3069, 0.0555, 0.2658], ["O", 0.4964, 0.7171, 0.6473], ["O", 0.0083, 0.9932, 0.7263], ["O", 0.2918, 0.8421, 0.6166], ["O", 0.4988, 0.1432, 0.7088], ["Si", 0.9427, 0.7846, 0.1219], ["O", 0.6803, 0.8541, 0.0432], ["O", 0.2538, 0.518, 0.6117], ["Al", 0.6, 0.7356, 0.304], ["O", 0.6768, 0.6414, 0.9947], ["O", 0.719, 0.7923, 0.2699], ["Si", 0.973, 0.9001, 0.6422], ["O", 0.8192, 0.5711, 0.3428], ["O", 0.5579, 0.3214, 0.6068], ["O", 0.8878, 0.3616, 0.3553], ["Si", 0.4106, 0.056, 0.665], ["O", 0.3992, 0.6455, 0.057], ["O", 0.988, 0.1683, 0.3178], ["Si", 0.673, 0.9866, 0.0619], ["O", 0.1783, 0.0825, 0.2454], ["O", 0.344, 0.1188, 0.3754]]}, "structure_after_r2scan": {"lattice_angstrom": [[12.366, -0.078, 0.463], [-0.078, 12.002, 0.339], [0.463, 0.339, 12.545]], "sites_fractional": [["O", 0.9132, 0.9499, 0.5254], ["Si", 0.9195, 0.9098, 0.4055], ["Si", 0.8113, 0.7525, 0.7546], ["Al", 0.4409, 0.845, 0.6186], ["O", 0.0432, 0.7749, 0.8801], ["O", 0.9058, 0.7755, 0.3986], ["O", 0.7689, 0.2469, 0.9595], ["O", 0.368, 0.0406, 0.9543], ["O", 0.0072, 0.5684, 0.9604], ["Si", 0.7351, 0.7507, 0.9777], ["O", 0.0302, 0.5803, 0.6183], ["Si", 0.8145, 0.4474, 0.4266], ["O", 0.6428, 0.2569, 0.7978], ["O", 0.3875, 0.0763, 0.1613], ["Si", 0.0213, 0.1123, 0.7808], ["Si", 0.3525, 0.811, 0.2284], ["O", 0.8215, 0.9725, 0.3488], ["Si", 0.9555, 0.6761, 0.911], ["O", 0.872, 0.7324, 0.0152], ["Si", 0.1411, 0.5707, 0.6808], ["O", 0.1489, 0.0901, 0.4577], ["O", 0.878, 0.6547, 0.8179], ["O", 0.8705, 0.473, 0.5367], ["O", 0.3863, 0.8253, 0.9045], ["O", 0.0343, 0.9526, 0.3471], ["O", 0.6951, 0.4004, 0.4631], ["Si", 0.1648, 0.3801, 0.4221], ["O", 0.0715, 0.4014, 0.5167], ["Si", 0.4719, 0.5444, 0.3728], ["O", 0.4464, 0.3268, 0.8284], ["O", 0.2916, 0.6884, 0.246], ["O", 0.6097, 0.555, 0.5853], ["Si", 0.3404, 0.7513, 0.0129], ["O", 0.6932, 0.0015, 0.1854], ["O", 0.053, 0.8278, 0.0722], ["O", 0.7723, 0.0329, 0.9858], ["O", 0.5841, 0.612, 0.3484], ["O", 0.9657, 0.3168, 0.1724], ["Si", 0.608, 0.645, 0.6773], ["Si", 0.8529, 0.1423, 0.9598], ["O", 0.3418, 0.8447, 0.1022], ["O", 0.8696, 0.8854, 0.164], ["O", 0.0938, 0.8637, 0.5878], ["Si", 0.3386, 0.58, 0.1828], ["Si", 0.244, 0.4027, 0.0603], ["O", 0.4271, 0.5222, 0.2569], ["Al", 0.0322, 0.2697, 0.0571], ["Si", 0.5293, 0.2722, 0.7391], ["Si", 0.194, 0.7801, 0.5916], ["O", 0.7461, 0.8072, 0.8575], ["O", 0.39, 0.6212, 0.4455], ["O", 0.1023, 0.3528, 0.3193], ["O", 0.1974, 0.7028, 0.4878], ["Si", 0.3251, 0.9463, 0.8813], ["O", 0.5548, 0.0068, 0.0357], ["O", 0.1727, 0.2913, 0.0817], ["Si", 0.9848, 0.2997, 0.2946], ["Si", 0.2668, 0.1504, 0.4691], ["O", 0.2514, 0.4863, 0.1592], ["O", 0.3731, 0.3859, 0.0238], ["O", 0.1118, 0.4944, 0.7858], ["O", 0.2473, 0.2838, 0.4574], ["Si", 0.6998, 0.3268, 0.8861], ["Si", 0.2656, 0.5881, 0.4828], ["O", 0.3462, 0.9842, 0.7567], ["Si", 0.4657, 0.3274, 0.9547], ["Si", 0.4462, 0.0803, 0.0421], ["O", 0.7545, 0.4446, 0.8497], ["O", 0.0111, 0.5877, 0.4072], ["O", 0.2162, 0.7187, 0.9909], ["O", 0.902, 0.1283, 0.8358], ["O", 0.5883, 0.3913, 0.9553], ["O", 0.7305, 0.704, 0.6745], ["O", 0.3026, 0.912, 0.2944], ["O", 0.9014, 0.8386, 0.7032], ["Si", 0.5884, 0.4365, 0.5344], ["Si", 0.1298, 0.8134, 0.9628], ["O", 0.9503, 0.1516, 0.0339], ["O", 0.9466, 0.6843, 0.2158], ["O", 0.4873, 0.2058, 0.0073], ["O", 0.1734, 0.6991, 0.7009], ["O", 0.3193, 0.1191, 0.5808], ["Si", 0.7706, 0.9189, 0.2497], ["O", 0.1956, 0.9229, 0.9131], ["Si", 0.9959, 0.5108, 0.5206], ["Al", 0.6509, 0.5316, 0.8969], ["O", 0.4933, 0.4368, 0.451], ["Si", 0.0833, 0.4671, 0.9121], ["O", 0.486, 0.9792, 0.5969], ["Si", 0.9189, 0.6554, 0.3451], ["O", 0.1285, 0.1611, 0.8079], ["O", 0.1979, 0.4782, 0.9636], ["O", 0.5808, 0.589, 0.7955], ["O", 0.0186, 0.3548, 0.9417], ["Si", 0.0883, 0.0767, 0.3468], ["O", 0.4784, 0.8008, 0.2498], ["O", 0.2316, 0.4977, 0.3998], ["Si", 0.307, 0.0468, 0.2663], ["O", 0.523, 0.7399, 0.6475], ["O", 0.0079, 0.0303, 0.6868], ["O", 0.3102, 0.8377, 0.591], ["O", 0.4782, 0.1557, 0.7106], ["Si", 0.9383, 0.7827, 0.1252], ["O", 0.682, 0.8386, 0.0559], ["O", 0.2426, 0.5274, 0.6031], ["Al", 0.5902, 0.7406, 0.2906], ["O", 0.6829, 0.6293, 0.988], ["O", 0.709, 0.8055, 0.2906], ["Si", 0.9815, 0.9198, 0.6266], ["O", 0.8159, 0.5687, 0.3575], ["O", 0.5523, 0.3473, 0.6307], ["O", 0.8854, 0.3558, 0.3649], ["Si", 0.4064, 0.0643, 0.6578], ["O", 0.3934, 0.6391, 0.066], ["O", 0.9948, 0.1675, 0.3342], ["Si", 0.6752, 0.9759, 0.0622], ["O", 0.1836, 0.0855, 0.2498], ["O", 0.3462, 0.1096, 0.3689]]}, "run_times": ["r²SCAN and HSE06 on the channel's crystal in our DFT code (8 atoms): 322 s on 16 vCPUs (Intel Xeon).", "melt, quench and vibrations of the glass with PET-MAD, 6 runs (118 atoms): 2,426 to 2,746 s each on 4 vCPUs (AMD EPYC).", "r²SCAN relaxation of the glass in our DFT code, 6 runs (118 atoms): 82 to 181 s each on 16 vCPUs (AMD EPYC, Intel Xeon).", "levels of the glass in our DFT code, once with HSE06 and twice with dielectric-dependent PBE0, 6 runs (118 atoms): 219 to 574 s each on 16 vCPUs (AMD EPYC, Intel Xeon).", "melt and quench of the insulator on the channel with PET-MAD, 10 runs (262 atoms): 697 to 2,441 s each on 16 vCPUs (AMD EPYC, Intel Xeon).", "r²SCAN relaxation of the stack in our DFT code, 10 runs (262 atoms): 252 to 431 s each on 16 vCPUs (AMD EPYC, Intel Xeon)."]}